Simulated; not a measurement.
{"formula": "Y3Ni2Sn3", "space_group": "Cmcm", "property": "optical response and colour of a metal", "method": {"name": "r²SCAN", "program": "dft", "known_error": "In our tests on 21 metals, its reflectance near 633 nm missed the measured one by 4 percentage points in the median, but by 19 to 28 in copper, TiN and AuAl₂, and in an earlier test by 38 in VN."}, "notes": ["The spectrum is that of independent particles, without local fields or spin–orbit coupling. The free electrons' damping isn't calculated, but taken as 0.1 eV. The transitions between bands are smeared by 0.1 eV, and their lifetimes, which would smooth peaks and dips, are left out.", "A reflectance is a flat surface's at normal incidence, and the colour is that of its mirror reflection in daylight. They and ε are means over polarisations. The film is free-standing and has that mean ε, and the sunlight is AM1.5G. The sphere is far smaller than the wavelength, and a value for a range is a mean over photon energy.", "The lowest plasmon is taken as the first energy at which ε₁ rises through zero with an ε₂ under 2, or under 5 if that zero is sharp. The strongest peak of energy loss can lie far higher. Over 8 eV ε₁ often grazes zero, so the plasmon can be many eV wide, and another zero could have counted. Its energy hasn't been tested against measurement."], "structure": {"cell": {"a": 4.416, "b": 10.758, "c": 14.88}, "sites": [["Y", "4c", 0, 0.1416, 0.25], ["Y", "8f", 0, 0.42, 0.11], ["Ni", "8f", 0, 0.2952, 0.605], ["Sn", "4c", 0, 0.8445, 0.25], ["Sn", "8f", 0, 0.1328, 0.0373]], "relaxed_in": "r²SCAN", "starting_structure": "a calculated one from the Alexandria database"}, "values": {"unscreened_plasma_energy_of_free_electrons_eV": 2.58, "least_unscreened_plasma_energy_over_polarisations_eV": 2.09, "polarisation_of_plasmon_and_onset": "along a", "lowest_plasmon_eV": 14.23, "interband_onset_eV": null, "reflectance_percent": {"450 nm": 45, "550 nm": 45, "633 nm": 47, "650 nm": 46}, "permittivity_at_633_nm": {"ε1": 4.3, "ε2": 16}, "interband_ε2": {"0.5 eV": 40, "0.75 eV": 38, "1 eV": 28, "1.25 eV": 23, "1.5 eV": 19, "2 eV": 16, "3 eV": 13, "5 eV": 9.1}, "colour_CIELAB": {"L*": 73, "a*": 2, "b*": 1, "C*": 2}, "sunlight_absorbed_by_an_opaque_piece_percent": 50, "daylight_through_a_10_nm_film_percent": 30, "width_of_hyperbolic_range_eV": 0.0, "absorption_of_a_small_sphere_in_water_um2_per_um3": {"400 to 700 nm": 16, "700 to 1350 nm": 6.4}, "mean_interband_ε2_from_800_to_2500_nm": 29}, "ground_state": {"method": "r²SCAN", "program": "dft", "energy_above_hull_meV_per_atom": 2, "magnetic_order": "none"}, "notes_on_the_results": {"notes": ["The free electrons' plasma energy is 2.58 eV (3.1 along a, 2.4 along b and 2.1 along c). The plasmon is given for light polarised along a, where the crystal conducts best. That polarisation's ε₁ first rises through zero at 0.81 eV, but with an ε₂ of 22 that is too damped to count as a plasmon. The lowest zero that is sharp, or has little loss, is the plasmon at 14.23 eV.", "For light polarised along a, the ε₂ of the transitions between bands is already over 1 at 0.3 eV, the lowest energy that is looked at, so no onset is given. A clear window, in which it stays under 1 just above the plasmon, is looked for only where the plasmon lies under 5 eV.", "At 633 nm, depending on the polarisation, it reflects 46% along a, 49% along b and 45% along c, a contrast of 4 points.", "The absorption of a small sphere of it in water has no strong, clear peak between 0.5 and 5 eV, but rises to 54 μm² per μm³ by 5 eV. The sphere's plasmon needs ε₁ near −3.5 and a small ε₂.", "From 0.3 eV, the lowest energy that is looked at, to 0.96 eV, ε₁ is negative for one polarisation and positive for another, and that is the widest of several such stretches. But to count as hyperbolic it has to be larger in size than ε₂ in both, and no such range is 0.05 eV wide. Within that stretch it comes nearest at 0.50 eV, where ε is −24 + 41i along a, 24 + 42i along b and 22 + 52i along c."]}, "run_times": {"this_property": ["r²SCAN single point with independent-particle optics (16 atoms, 160 k-points, 40-point k-mesh for the optics, 262 bands, k·p interpolation between the k-points): 3.3 min on 4 vCPUs (AMD EPYC)."]}}